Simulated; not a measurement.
{"formula": "SrSnOTe", "space_group": "Pbcm", "property": "band gap", "method": {"name": "HSE06, without phonons or spin–orbit coupling, but for the values that name the coupling", "program": "dft", "known_error": "In our tests on 150 semiconductors to which it gave 1 to 4 eV, HSE06 missed the measured gap by 0.3 eV on average, and was up to about 1 eV too narrow in ionic ones."}, "notes": ["The change that spin–orbit coupling makes to the gap is from HSE06 made self-consistent with it.", "In our tests on 16 gaps under 4 eV, HSE06 with the coupling was 0.2 eV narrower than measured on average, and it can be 1 eV narrower in an ionic crystal."], "structure": {"cell": {"a": 8.793, "b": 8.206, "c": 6.114}, "sites": [["Sr", "4d", 0.1911, 0.0472, 0.25], ["Sn", "4d", 0.4364, 0.387, 0.25], ["O", "4c", 0.3328, 0.25, 0], ["Te", "4d", 0.1807, 0.6041, 0.25]], "relaxed_in": "r²SCAN+rVV10", "starting_structure": "a calculated one from the Open Quantum Materials Database"}, "values": {"band_gap_eV": 1.77, "gap_type": "direct", "valence_top_at": "Γ", "conduction_bottom_at": "Γ", "least_direct_gap_eV": 1.77, "band_gap_with_spin_orbit_eV": 1.58, "least_direct_gap_with_spin_orbit_eV": 1.58}, "ground_state": {"method": "r²SCAN+rVV10", "program": "dft", "energy_above_hull_meV_per_atom": 131, "band_gap_eV": 1.41, "band_gap_with_spin_orbit_eV": 1.23, "magnetic_order": "none"}, "run_times": {"this_property": ["HSE06 single point with band energies (16 atoms, 54 k-points, bands at 6 k-points): 60 s on 32 vCPUs (Intel Xeon).", "HSE06 single point (16 atoms, 12 k-points): 18 s on 16 vCPUs (Intel Xeon).", "HSE06+SOC single point (16 atoms, 12 k-points): 84 s on 16 vCPUs (Intel Xeon).", "Together these used 59 vCPU-minutes."]}}